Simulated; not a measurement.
{"formula": "Na3Mg2WO6", "space_group": "C2/m", "property": "relaxed structure and formation energy", "method": {"name": "r²SCAN+U (U = 3 eV on W)", "program": "dft", "known_error": "On oxides and halides with a U in our tests, it missed measured formation enthalpies by 0.03 eV per atom and volumes by 1% on average. Its competing phases and elements may have used any of our builds. Put on one zero, their energies agreed within 0.13 meV per atom in nine of ten, but about one magnetic run in fifty ended in another state."}, "notes": ["A learned potential took the relaxation's first steps, and DFT finished it. No distortion of lower symmetry was looked for, except any that an order of spins or orbitals brings, so the crystal may be unstable against one.", "The values with spin–orbit coupling rest on a further run, with no atom moved and the spins started along c. All the others leave it out.", "The hull is built from a list of measured and predicted phases of these elements, in the same method. Most of those were relaxed by a learned potential and then loosely by DFT, which in a few left the potential's cell as it was.", "The energies of the metals with a U, and of O₂, F₂ and Cl₂, each have a shift that is fitted to measured formation enthalpies.", "A label such as Na1 counts that element's sites, in the structure's order.", "The formation energy is relative to bcc Na, hcp Mg, W's fitted energy and O₂'s fitted energy.", "Our list of phases has no other structure of this formula, so none was compared.", "Its gap is called direct or indirect in the zone of the magnetic cell, which is twice as large as the crystal's primitive cell and folds its bands.", "The formation energy isn't corrected for spin–orbit coupling.", "The gap in r²SCAN+U may be too narrow, but a U on Mo or W can also open a gap in a crystal that is really a metal.", "The magnetic orders were compared without spin–orbit coupling, which is strong on W, and can change which is lowest.", "r²SCAN+U can choose the wrong magnetic order, or give one to a crystal that really has none.", "A U can give moments to a compound with one d electron that really has none, as it does the metal SrVO₃, and VO₂, whose ions really pair."], "caution": "Some of these results are doubtful; see the notes after them.", "structure": {"cell": {"a": 5.268, "b": 9.297, "c": 5.607, "beta": 108.17}, "sites": [["Na", "2a", 0, 0, 0], ["Na", "4g", 0, 0.3262, 0], ["Mg", "4h", 0, 0.1707, 0.5], ["W", "2d", 0, 0.5, 0.5], ["O", "4i", 0.2565, 0, 0.6974], ["O", "8j", 0.2289, 0.3394, 0.7046]], "relaxed_in": "r²SCAN+U (U = 3 eV on W)", "before_relaxation": {"source": "a calculated one from the Alexandria database", "space_group": "C2/m", "cell": {"a": 5.357, "b": 9.423, "c": 5.71, "beta": 108.11}, "sites": [["Na", "2a", 0, 0, 0], ["Na", "4g", 0, 0.3263, 0], ["Mg", "4h", 0, 0.1703, 0.5], ["W", "2d", 0, 0.5, 0.5], ["O", "4i", 0.2545, 0, 0.6978], ["O", "8j", 0.2288, 0.3395, 0.7043]]}}, "values": {"formation_energy_eV_per_atom": -2.401, "energy_above_hull_meV_per_atom": 35, "band_gap_eV": 1.87, "gap_is_direct": false, "least_direct_gap_eV": 1.9, "density_g_per_cm3": 5.06, "volume_Å3_per_atom": 10.87, "magnetic_order": "antiferromagnetic", "kind_of_order_is_decided_in_this_method": true, "net_moment_μB_per_formula_unit": 0.0, "band_gap_with_spin_orbit_eV": 1.83, "dimensions_of_bonding": 3, "is_polar": false, "nearest_neighbours_Å": {"W–O": 1.94, "Mg–O": 2.09, "Na–O": 2.34}, "neighbours": {"Na1": "6 O (4 at 2.35 and 2 at 2.48 Å) [NaO₆ octahedron, angles 79 to 101°]", "Na2": "6 O (2 at 2.34, 2 at 2.38 and 2 at 2.40 Å) [NaO₆ octahedron, angles 75 to 101°]", "Mg": "6 O (4 at 2.09 and 2 at 2.15 Å) [MgO₆ octahedron, angles 80 to 96°]", "W": "6 O (2 at 1.94 and 4 at 2.03 Å) [WO₆ octahedron, angles 86 to 94°]", "O1": "1 W at 1.94 Å, 2 Mg at 2.15 Å and 3 Na (2 at 2.40 and 1 at 2.48 Å)", "O2": "1 W at 2.03 Å, 2 Mg at 2.09 Å and 3 Na (1 at 2.34, 1 at 2.35 and 1 at 2.38 Å)"}, "shortest_distances_of_other_pairs_Å": {"Na–Na": 2.99, "Mg–Mg": 3.02, "Mg–W": 3.06, "Na–Mg": 3.15, "Na–W": 3.19}, "lowest_mixture_of_other_formulas": [{"formula": "Na4WO5", "space_group": "P-1", "share_of_atoms": 0.556, "formation_energy_eV_per_atom": -2.156, "structure_is_from": "the Materials Project"}, {"formula": "MgO", "space_group": "Fm-3m", "share_of_atoms": 0.333, "formation_energy_eV_per_atom": -3.047, "structure_is_from": "the Materials Project"}, {"formula": "Na2WO4", "space_group": "Fd-3m", "share_of_atoms": 0.097, "formation_energy_eV_per_atom": -2.284, "structure_is_from": "the Materials Project"}, {"formula": "W", "share_of_atoms": 0.014}], "energy_above_that_mixture_meV_per_atom": 35}, "notes_on_the_results": {"notes": ["Through its 6 O, each Na shares edges with 6 Na, 4 Mg and 2 W, and corners with 4 Mg and 2 W. Through its 6 O, Mg shares edges with 6 Na, 3 Mg and 3 W, and corners with 6 Na. Through its 6 O, W shares edges with 6 Na and 6 Mg, and corners with 6 Na.", "The lowest calculated mixture of competing phases rests on the fitted energy of W, with which that metal's compounds are usually off by 0.1 eV for each of its atoms, and seldom by over 0.3. Alloys and other metal-rich compounds of W are left out in r²SCAN+U, and one of them might lower the mixture.", "Occupations of the d shells' natural orbitals, out of 1 for each spin, with U = 3 eV on W: W, majority 0.99, 0.39, 0.36, 0.29 × 2 and minority 0.37, 0.36, 0.26 × 2, 0.21.", "The electrons with a U may settle in several states, and this is the lowest that a search found in this cell."]}, "run_times": {"relaxation_and_ground_state": ["The learned potential PET-MAD, first guess at the structure, which DFT may not use (12 atoms): 11 s on 4 vCPUs (AMD EPYC).", "r²SCAN+U single point, 11 runs: from 8 s (12 atoms, 80 k-points, light settings) to 24 s (24 atoms, 40 k-points, spin-polarised, light settings) on 4 vCPUs (Intel Xeon), summing to 3.2 min.", "r²SCAN+U single point, 5 runs (spin-polarised): from 10 s (24 atoms, 40 k-points, light settings) to 35 s (48 atoms, 24 k-points, light settings) on 16 vCPUs (Intel Xeon), summing to 97 s.", "r²SCAN+U search for the lowest filling of the orbitals, 2 runs (spin-polarised, light settings): 34 s (12 atoms, 3×3×3 k-mesh) and 37 s (24 atoms, 12 k-points) on 4 vCPUs.", "r²SCAN+U relaxation (12 atoms, 80 k-points, spin-polarised, 13 steps): 24 s on 16 vCPUs (Intel Xeon).", "r²SCAN+U single point with band energies, 3 runs (24 atoms, spin-polarised): from 11 s (30 k-points, bands at 11 k-points) to 32 s (144 k-points, bands at 79 k-points) on 16 vCPUs (Intel Xeon), summing to 73 s.", "r²SCAN+U+SOC single point with band energies (24 atoms, 30 k-points, bands at 11 k-points): 37 s on 16 vCPUs (Intel Xeon).", "Together these used 80 vCPU-minutes."]}}